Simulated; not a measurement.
{"formula": "FeRh2Ir", "space_group": "Cm", "property": "Bader charges", "method": {"name": "r²SCAN, with Bader's analysis of the density", "program": "our DFT code", "known_error": "In our tests on over 100 crystals, our DFT code's and VASP's mean charges of an element differed by 0.01 e in the median, and by about 0.3 e at most, in perchlorates, where our DFT code's match a calculation with all the electrons."}, "notes": ["A Bader charge is not an oxidation state: in a salt it's usually smaller, and in an alloy it also counts how the atoms share the space.", "Our own script averages the atoms' charges, and gives any maximum of the density on a bond between two like atoms of a non-metal or metalloid to those atoms.", "Electrons between the atoms, as in an electride, count as an atom's unless the density has a maximum there.", "The values leave out spin–orbit coupling.", "The remaining notes are on the crystal's structure and ground state.", "r²SCAN puts the magnetic metals Cr, Fe and Co too low in energy beside many of their compounds, so one that has been made can seem unstable, most of all where that element is among its competing phases.", "r²SCAN can give a metal moments that are too large, or that the real one lacks, and can choose the wrong order."], "values": {"mean_charges_e": {"Fe": 0.72, "Rh": -0.17, "Ir": -0.38}, "mean_basin_volumes_Å3": {"Fe": 10.0, "Rh": 14.2, "Ir": 15.8}}, "structure": {"cell": {"a": 8.872, "b": 2.695, "c": 4.623, "beta": 101.04}, "sites": [["Fe", "2a", 0, 0, 0], ["Rh", "2a", 0.2526, 0, 0.7588], ["Rh", "2a", 0.4974, 0, 0.4965], ["Ir", "2a", 0.7468, 0, 0.2544]], "relaxed_in": "r²SCAN", "starting_structure": "a calculated one from the Alexandria database"}, "ground_state": {"method": "r²SCAN", "program": "our DFT code", "energy_above_hull_meV_per_atom": 32, "magnetic_order": "antiferromagnetic"}, "run_times": {"this_property": ["Our DFT code, r²SCAN single point with Bader charges (16 atoms, 1,080 k-points, spin-polarised): 9.8 min on 16 vCPUs (Intel Xeon)."]}}